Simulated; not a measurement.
{"formula": "ZrFe2", "space_group": "Fd-3m", "property": "the elastic constants, and the bulk, shear and Young's moduli", "method": {"name": "small strains, starting from the crystal as relaxed in PBEsol", "program": "our DFT code", "run_in": "PBEsol", "as_run": ["Our DFT code strained the relaxed crystal, in PBEsol."], "in_general": "The cell is strained slightly along each independent direction, its atoms are relaxed, and the elastic constants are read from the stresses, in the ground state's own method and magnetic order. The moduli are Hill's means for a dense polycrystal at 0 K. They say how a perfect crystal gives at first, and nothing of when it yields or breaks. Our DFT code, VASP or ABINIT gives the forces and stresses, and our own scripts fit the constants to them. Outside our DFT code they also relax the atoms, and they correct VASP's stress for its cutoff."}, "notes": ["Our DFT code strained the relaxed crystal, in PBEsol."], "structure": {"origin_choice": 2, "cell": {"a": 6.923}, "sites": [["Zr", "8a", 0.125, 0.125, 0.125], ["Fe", "16d", 0.5, 0.5, 0.5]], "relaxed_in": "PBEsol", "starting_structure": "a measured one from the Crystallography Open Database"}, "values": {"bulk_modulus_in_GPa": 176, "shear_modulus_in_GPa": 73, "Young's_modulus_in_GPa": 193}, "notes_on_the_results": {"notes": ["Elastic constants in GPa (atoms relaxed under strains of about 2%): C₁₁ = 252, C₁₂ = 138, C₄₄ = 86.9.", "A polycrystal, by Hill's mean: bulk modulus 176 GPa, shear modulus 73.4 GPa, Young's modulus 193 GPa, Poisson's ratio 0.32."]}, "run_times": {"this_calculation": ["Our DFT code, PBEsol relaxation in a fixed cell for the elastic constants, 3 runs (6 atoms, 14×14×14 k-mesh, spin-polarised): from 8 s (1 step) to 79 s (3 steps) on 16 vCPUs (AMD EPYC), summing to 2.5 min."]}}